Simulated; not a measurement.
{"property": "capture of carriers at a defect's level", "host": "β-Si₃N₄", "formula": "Si3N4", "space_group": "P6_3/m", "defect": "Mg on a site of Si next to P on a site of Si", "symbol": "Mg_Si–P_Si", "level": "(0/-1)", "series": ["Capture at the levels of Mg_Si–P_Si in β-Si₃N₄", "Capture at the (0/-1) level of Mg_Si in β-Si₃N₄, alone and with a neighbouring defect", "Capture at the (0/-1) level of P_Si in β-Si₃N₄, alone and with a neighbouring defect"], "method": "Every value is calculated by DFT, and not measured, in our plane-wave PAW DFT code. Each is under its method's name: the screened hybrid HSE06; DD-r²SCAN, which is r²SCAN with a share of 1/ε∞ = 0.248 of unscreened exact exchange; the middle-range hybrid HISS; or plain r²SCAN, whose gap is too narrow. The cell has 168 sites, on r²SCAN's lattice, with one mean-value k-point and smooth cutoffs centred on 480 eV (HSE06 and HISS) and 510 eV (DD-r²SCAN and r²SCAN). Each charge's start came from a search of many sites, shapes and spins in r²SCAN and HSE06, on an earlier build. HSE06 relaxed those starts. To find two states that a downhill path joins, one charge's structure is then given the other charge and relaxed. Each method relaxed both states at those spins, and followed each along the line through the minima, with closed shells kept unpolarised. Lower electronic states were searched for at both minima's structures, and not at the other points. The points take a looser SCF tolerance than the default, which moved a test's energy by under 0.2 meV. Where the carrier leaves its orbital on the defect, the difference of the two curves is extended as a straight line. Levels have Kumagai and Oba's correction (Phys. Rev. B 89, 195205), and count from that method's own band edges. The ions beyond the cell are added, as a second vibration that a point charge displaces, to the relaxation energies, Huang–Rhys factors, light, barriers and cross-sections. Cross-sections follow Alkauskas, Yan and Van de Walle (Phys. Rev. B 90, 075202), on each method's anharmonic curves. All take HSE06's electron–phonon coupling with the bands within 26 meV of the edge, uncorrected for the cell's charge, and a point charge's Sommerfeld factor at HSE06's harmonic mean mass. That analysis is by our own code. There is no spin–orbit coupling, dispersion term, vibrational entropy or narrowing of the gap by vibrations.", "lab_check": {"result": "This kind missed most of the marks that were set before it was compared with measurements. Only its levels passed. The figures are HSE06's, mostly for Si, Ge and GaN, and no gate oxide or silicon nitride was checked.", "levels": "Passed in HSE06 and DD-r²SCAN, and missed in the other two. 55 of 57 were found, and missed by 0.13 eV on average (10% of the gap), and by up to 0.67. DD-r²SCAN's missed by 0.13, HISS's by 0.18 and r²SCAN's by 0.28. Differences within a host missed by 0.14 eV, which is 90% of their mean size, though those over 0.2 eV had the right sign in 93% of pairs. The only three in oxides (Ga₂O₃ and ZnO) were all about 0.4 eV too shallow (34 to 71% of their depth). HSE06's gaps of GaN and AlN are 8% too narrow, and the other hybrids' 5 to 16% too wide. Oxides' gaps may be further off.", "relaxation_energies": "Missed. 20 were too large by 0.17 eV on average (53% of the measured mean), as an offset and not a factor, and the other hybrids' were larger still. In GaN about 0.07 eV of that comes from how the measured ones are defined. Changes within a host were good to 28%, and those over 0.1 eV had the right sign in 96% of pairs. Ten phonon energies were 37% too low, largely as they leave out the ions beyond the cell.", "light": "Missed. All 16 energies were too low, by 0.45 eV on average (17%; DD-r²SCAN's missed by 12% and HISS's by 11%) and by up to 1.3 in ZnO, though changes over 0.2 eV within a host all had the right sign. Ten widths in GaN were within 11% on average, but their order was unreliable.", "cross_sections": "Missed badly. 30 of 44 got a value. The 16 that release under three times their relaxation energy were off by a median factor of 10, and by up to 10⁵. The other 14 were off by a median factor of about 6,000, and by up to 10¹⁰ or more, nearly all too low, as were all 7 at attractive centres.", "barriers": "Missed. The cross-sections' own had a value for only 11, which missed by 0.02 eV on average, or as much as their size. Of the 16 classical barriers on the curves, 8 were under 0.1 eV, and the rest were 0.12 to 2.3 eV. So a high barrier or a small cross-section here doesn't show that the real capture is slow."}, "known_error": "A random sample, of 69 levels of 25 defects, was repeated in HSE06 in a cell about twice as large, at one k-point. In gaps over 2 eV the levels moved by 0.3% of the gap on average, the relaxation energies by 1.5% of their mean and the barriers by 5% of theirs. In narrower gaps those were 1.3%, 7% and 27%, the last mostly in a few cases. Cross-sections typically moved under twofold, but at worst by over 10⁵ (in Ge). By the later, fuller set of those repeats, about one in nine distances between the minima, and one in seven Huang–Rhys factors, moved by 10% or more. Searching 26 crossings in all coordinates changed their barriers by about 20% of their mean, and lowered 5 by over 0.1 eV. In a small cell, VASP's HSE06 repeated 172 sums of the two relaxation energies to 0.3% of their mean in the wider gaps, and to 0.5% in the narrower. In one more it ended in another electronic state, and was 55% higher. A barrier that rests on an extended curve is rough. Searching 61 defects again, with three times the random moves, found a lower state at 7 of their 183 stable charges (4%).", "definitions": "Q is the mass-weighted distance along the straight line from the higher charge's minimum (x = 0) to the lower's (x = 1). A charge's relaxation energy is its energy at the other's structure above its own minimum. Its phonon energy is from the cell's curvature along Q about that minimum, and its Huang–Rhys factor counts the phonons in its relaxation. A barrier on the curves is the least classical energy at which the two states meet, with the carrier at its band's edge. Tunnelling or a crossing off the line can make a real activation energy far lower, and a repulsive centre's field adds to it. Marcus's is (released − λ)²/4λ, for the mean relaxation energy λ, where the two are within twofold. A capture is inverted if it releases more than the final charge's relaxation energy. Light's energies are vertical ones, between the level and that band's edge. They're given where they lie in the gap and both charges keep the carrier on the defect, and don't show that it glows. A width is at half height, for a Gaussian. It takes one vibration along the line for all those in the cell, and so is narrower than they would give wherever soft and stiff ones both take part. A cross-section is for direct capture by many phonons alone, into one final structure, and is the coefficient over √(3kT/m), with the density-of-states mass. It leaves out capture through excited or hydrogen-like states, other vibrations, Auger capture and light, so a real one can be far larger. The carrier is taken to be in its band, though many oxides trap holes by themselves. A host's atom between the sites, with an empty site beside it, has sometimes just swung aside by about 1 Å, with its bonds whole. A small v is a vacancy.", "band_gap_eV": {"HSE06": 5.77, "DD-r²SCAN": 6.95, "HISS": 6.62, "r²SCAN": 4.99}, "level_above_valence_band_eV": {"HSE06": 0.9, "DD-r²SCAN": 1.49, "HISS": 1.38, "r²SCAN": 0.4}, "distance_between_the_minima_u½Å": {"HSE06": 1.06, "DD-r²SCAN": 1.08, "HISS": 1.09, "r²SCAN": 0.95}, "longest_move_of_an_atom_Å": {"HSE06": 0.1, "DD-r²SCAN": 0.1, "HISS": 0.11, "r²SCAN": 0.09}, "part_of_each_relaxation_energy_from_ions_beyond_the_cell_eV": 0.21, "states": [{"charge": 0, "net_spin_μB": 1, "structure_in_HSE06": "One P lies on a 4-fold site of Si, with 4 N at 1.57 to 1.69 Å. One Mg lies on a 4-fold site of Si, with 4 N at 1.92 to 2.00 Å. Those two atoms are 2.94 Å apart.", "relaxation_is_a_rough_one_from_an_extended_curve_in": "HSE06 and r²SCAN", "relaxation_energy_eV": {"HSE06": 0.78, "DD-r²SCAN": 0.9, "HISS": 0.96, "r²SCAN": 0.54}, "phonon_energy_meV": {"HSE06": 66, "DD-r²SCAN": 70, "HISS": 71, "r²SCAN": 58}, "Huang_Rhys_factor": {"HSE06": 10.0, "DD-r²SCAN": 11.0, "HISS": 12.0, "r²SCAN": 7.3}}, {"charge": -1, "net_spin_μB": 0, "structure_in_HSE06": "One P lies on a 4-fold site of Si, with 4 N at 1.57 to 1.68 Å. One Mg lies on a 4-fold site of Si, with 4 N at 1.93 to 1.99 Å. Those two atoms are 2.95 Å apart.", "relaxation_energy_eV": {"HSE06": 0.93, "DD-r²SCAN": 1.02, "HISS": 1.06, "r²SCAN": 0.77}, "phonon_energy_meV": {"HSE06": 76, "DD-r²SCAN": 79, "HISS": 81, "r²SCAN": 74}, "Huang_Rhys_factor": {"HSE06": 11.0, "DD-r²SCAN": 12.0, "HISS": 12.0, "r²SCAN": 9.2}}], "electron_capture": {"reaction": "Mg_Si–P_Si(0) + e⁻ → Mg_Si–P_Si(-1)", "centre": "neutral", "energy_released_eV": {"HSE06": 4.87, "DD-r²SCAN": 5.46, "HISS": 5.24, "r²SCAN": 4.59}, "barrier_on_the_curves_eV": {"HSE06": "over 2.5", "DD-r²SCAN": "over 2.5", "HISS": "over 2.5", "r²SCAN": "over 2.5"}, "Marcus's_barrier_eV": {"HSE06": "over 2.5", "DD-r²SCAN": "over 2.5", "HISS": "over 2.5", "r²SCAN": "over 2.5"}, "emitted_light_eV": {"HSE06": 3.94, "DD-r²SCAN": 4.44, "HISS": 4.18, "r²SCAN": 3.81}, "its_width_at_0_K_eV": {"HSE06": 0.67, "DD-r²SCAN": 0.7, "HISS": 0.72, "r²SCAN": 0.65}, "absorbed_light_that_frees_the_carrier_eV": {"DD-r²SCAN": 6.36, "HISS": 6.2}, "doubts_on_the_cross_section": "In HSE06 the capture releases over three times its relaxation energy, where one vibration gives far too little, and other routes usually take over.", "direct_multiphonon_cross_section_at_300_K_cm²": {"HSE06": "under 1e-24", "DD-r²SCAN": "under 1e-24", "HISS": "under 1e-24", "r²SCAN": "under 1e-24"}, "in_HSE06": {"coupling_eV_per_u½Å": 0.021, "coupling_taken_at": "Mg_Si–P_Si(0)", "Sommerfeld_factor_at_300_K": 1.0}}, "hole_capture": {"reaction": "Mg_Si–P_Si(-1) + h⁺ → Mg_Si–P_Si(0)", "centre": "attractive", "energy_released_eV": {"HSE06": 0.9, "DD-r²SCAN": 1.49, "HISS": 1.38, "r²SCAN": 0.4}, "barrier_rests_on_an_extended_curve_in": "HSE06, DD-r²SCAN, HISS and r²SCAN", "barrier_on_the_curves_eV": {"HSE06": 0.01, "HISS": 0.05, "r²SCAN": 0.01}, "Marcus's_barrier_eV": {"HSE06": 0.0, "DD-r²SCAN": 0.07, "HISS": 0.03, "r²SCAN": 0.02}, "emitted_light_eV": {"DD-r²SCAN": 0.59, "HISS": 0.42}, "absorbed_light_that_frees_the_carrier_eV": {"HSE06": 1.82, "DD-r²SCAN": 2.51, "HISS": 2.44, "r²SCAN": 1.17}, "doubts_on_the_cross_section": "A value over 4.2e-14 cm² passes what s-wave scattering allows at 300 K, so it only shows that the capture is very fast.", "direct_multiphonon_cross_section_at_300_K_cm²": {"HSE06": 1.9e-13, "DD-r²SCAN": 3.3e-14, "HISS": 8.5e-14, "r²SCAN": 1.5e-13}, "its_range_among_the_hybrids_in_decades": 0.8, "in_HSE06": {"coupling_eV_per_u½Å": 0.062, "coupling_taken_at": "Mg_Si–P_Si(0)", "Sommerfeld_factor_at_300_K": 21.0, "coefficient_at_300_K_cm³_per_s": 2.2e-06, "cross_section_cm²": {"150 K": 3.8e-13, "450 K": 1.2e-13}, "its_activation_energy_near_300_K_eV": -0.03}}, "agreement_between_methods": {"the_level_lies": {"in the gap's lower half": "HSE06, DD-r²SCAN, HISS and r²SCAN"}, "the_lower_barrier_on_the_curves_is": {"the hole's": "HSE06, DD-r²SCAN, HISS and r²SCAN"}, "the_electron's_capture_is": {"inverted": "HSE06, DD-r²SCAN, HISS and r²SCAN"}, "the_hole's_capture_is": {"inverted": "HSE06, DD-r²SCAN and HISS", "not inverted": "r²SCAN"}, "range_of_λ_among_the_hybrids_as_percent_of_its_mean": 17}, "atoms_in_HSE06": {"orbital_that_takes_the_carrier": "By Löwdin's projections at x = 0.5 and one k-point, which can make like atoms differ, it has 62% on N7 (mostly p) and 10% on N9 (mostly p), and 5% on the half of the atoms that is furthest from the defect.", "bonds_and_near_distances_that_change_most_Å_from_0_to_-1": ["Si2–N7 1.739 → 1.643", "Si1–N7 1.736 → 1.643", "N7–Mg1 2.004 → 1.934", "Si1–N8 1.727 → 1.760", "Si2–N10 1.719 → 1.750", "Si2–N11 1.719 → 1.748"], "columns": "atom | place at x = 0, in Å from the defect's middle | move to x = 1, in Å | moments at x = 0 and 1, in μB | Bader charges likewise", "nearest_atoms": ["P1 | -0.01 -0.03 1.47 | 0.01 0.00 0.01 | 0.00 0.00 | 3.60 3.61", "Mg1 | 0.01 0.03 -1.47 | 0.07 -0.04 0.00 | 0.01 0.00 | 1.70 1.70", "N1 | 0.02 0.96 0.26 | -0.01 -0.01 0.00 | 0.00 0.00 | -2.31 -2.31", "N2 | -0.03 0.83 2.89 | -0.01 0.01 0.01 | 0.00 0.00 | -2.32 -2.33", "N3 | -1.33 -1.06 1.45 | 0.00 0.00 0.00 | 0.00 0.00 | -2.31 -2.32", "N4 | 1.34 -1.06 1.40 | 0.00 0.00 0.07 | 0.04 0.00 | -2.29 -2.31", "N5 | 0.06 1.01 -3.12 | -0.01 -0.01 0.00 | 0.00 0.00 | -2.38 -2.38", "N6 | -1.49 -1.18 -1.47 | 0.00 0.02 0.00 | 0.00 0.00 | -2.38 -2.38", "N7 | 1.56 -1.23 -1.49 | 0.01 0.00 0.06 | 0.64 0.00 | -1.78 -2.38", "N8 | 2.80 1.29 -1.46 | 0.00 -0.01 0.00 | 0.00 0.00 | -2.40 -2.40", "Si1 | 3.09 -0.41 -1.48 | -0.07 -0.05 0.01 | 0.04 0.00 | 3.19 3.19", "Si2 | 1.23 -2.94 -1.48 | 0.01 0.09 0.01 | 0.04 0.00 | 3.19 3.19", "N9 | 1.41 -1.11 -4.30 | 0.00 0.00 -0.10 | 0.09 0.00 | -2.32 -2.39", "N10 | 0.40 -3.37 -2.92 | 0.00 0.01 0.00 | 0.01 0.00 | -2.39 -2.40", "N11 | 2.80 -3.64 -1.47 | -0.01 -0.01 0.00 | 0.00 0.00 | -2.40 -2.40"]}, "curves_in_HSE06": {"columns": "x | Q in u½Å | the cell's energy in eV above its own minimum, of Mg_Si–P_Si(0) | of Mg_Si–P_Si(-1). Brackets mark a point that the curve leaves out, as one charge's electrons are changing their state there or before it, and a dash one that wasn't obtained.", "points": ["-2.18 | -2.32 | 2.586 | 6.303", "-1.58 | -1.68 | 1.389 | 4.313", "-1.02 | -1.08 | 0.593 | 2.749", "-0.49 | -0.52 | 0.139 | 1.550", "0.00 | 0.00 | 0.000 | 0.721", "0.25 | 0.27 | 0.036 | 0.413", "0.50 | 0.53 | 0.145 | 0.187", "0.75 | 0.80 | 0.320 | 0.047", "1.00 | 1.06 | (0.537) | 0.000", "1.43 | 1.52 | (0.754) | 0.148", "1.86 | 1.98 | – | 0.612", "2.29 | 2.43 | – | 1.413", "2.73 | 2.89 | – | 2.615"]}, "host_crystal": {"primitive_cell_Å": ["0.0000 0.0000 -2.9061", "3.8027 -6.5865 0.0000", "-7.6055 0.0000 0.0000"], "supercell_matrix": [[0, 2, 1], [0, 1, -1], [-4, -1, 0]], "nearest_image_Å": 13.2, "means_over_directions_in_r²SCAN": {"optical_permittivity": 4.02, "static_permittivity": 7.75, "mean_longitudinal_optical_phonon_meV": 130}, "masses_of_one_band_and_valley_in_HSE06": {"electron": {"density_of_states": 0.71, "harmonic_mean": 0.47}, "hole": {"density_of_states": 1.0, "harmonic_mean": 0.96}}}, "run_times": ["HSE06 relaxation and search for lower electronic states in our DFT code, 3 runs (168 atoms): 16 to 22 s each on one H100.", "HSE06 in our DFT code: both charges' relaxations, the points of both curves, and the searches for lower electronic states (168 atoms): 142 s on one H100.", "HSE06 relaxation of the perfect supercell, and band edges in the primitive cell, in our DFT code (168 atoms): 27 s on one H200.", "HSE06 electron–phonon couplings with the band edges in our DFT code (168 atoms): 113 s on one H100.", "DD-r²SCAN in our DFT code: both charges' relaxations, the points of both curves, and the searches for lower electronic states (168 atoms): 151 s on one H100.", "DD-r²SCAN relaxation of the perfect supercell, and band edges in the primitive cell, in our DFT code (168 atoms): 17 s on one H200.", "HISS in our DFT code: both charges' relaxations, the points of both curves, and the searches for lower electronic states (168 atoms): 192 s on one H100.", "HISS relaxation of the perfect supercell, and band edges in the primitive cell, in our DFT code (168 atoms): 37 s on one H200.", "r²SCAN in our DFT code: both charges' relaxations, the points of both curves, and the searches for lower electronic states (168 atoms): 1,073 s on 32 vCPUs (Intel Xeon Platinum 8259CL).", "r²SCAN relaxation of the perfect supercell, and band edges in the primitive cell, in our DFT code (168 atoms): 12 s on 32 vCPUs (AMD EPYC)."]}